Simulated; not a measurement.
{"molecule": "HfCl3(NiPr2)", "what": "How trichloro(diisopropylamido)hafnium ionises, takes up an electron and breaks into ions, in the gas", "formula": "C6H14Cl3HfN", "ligands": {"NiPr2": "diisopropylamido"}, "about": "Each species is calculated as one molecule in vacuum, in its lowest form found. Molecules are chosen to fill series, and some have never been made.", "series": ["The ions of MCl3(NiPr2), in the gas", "The ions of HfCl3X, in the gas", "Ions by the loss of Cl from MCl3(NiPr2), in the gas", "Ions by the loss of Cl from HfCl3X, in the gas", "Ions by the loss of NiPr2 from MCl3(NiPr2), in the gas", "Ions by the loss of X from HfCl3X, in the gas"], "method": {"program": "PySCF 2.15.1, with density fitting. Our own code converges most of its orbitals, by direct minimisation, moves the atoms, and does some of its sums in a faster order.", "structures": "Relaxed in ωB97X-D3(BJ) and def2-TZVP (def2-SVP on C and H past 12 atoms), with core potentials beyond Kr, and with diffuse s and p functions for an anion. Differences of its forces gave the harmonic vibrations. Hirshfeld's charges and spins rest on spherical, spin-restricted Hartree–Fock atoms in their ground configurations, with fractional fillings.", "search": "A neutral's shapes, conformers and spins were searched with the learned potential OrbMol-v2, and then with DFT. Each ion was relaxed in its likely spins, first in def2-SVP, from the neutral's structure, from forms that the potential proposed and, with up to 8 atoms, from stretched and bent ones. NiPr2⁺ also started with a hydrogen moved on to the radical's N, O or S. An ion is given in the lowest form that any start reached, even if its bonds changed. Other isomers weren't searched for, and may lie lower.", "energies": "Differences of single points on those structures, with all electrons and scalar relativity (X2C), in x2c-TZVPPall with diffuse s, p and d functions (on H, x2c-TZVPall with a diffuse s). Each electronic state is the lowest found in ωB97X-D3(BJ), and the other methods start from it. Open shells are unrestricted, and so is a singlet where that was found to lower it. The main method is ωB97M-V, whose VV10 term is added after convergence, and B2GP-PLYP is a double hybrid. Each species has the spin that is lowest in ωB97M-V, unless all three other functionals put another lower. PBE0, and r²SCAN more so, tend to spread a hole or an extra electron too widely, which makes such ions too stable. An anion counts only if it holds its electron, in ωB97M-V and at its own structure, since the energy of one that doesn't depends on the basis.", "shared_terms": "Every method's value includes the same spin–orbit shift, from two-component X2C with Boettger's screening, in a split-valence basis, with 30% exact and 70% non-collinear Slater exchange, whose spin part is scaled where a transition metal's spin would otherwise change. In tests that scaling itself lowered a state by up to 0.14 eV (2% of an ionisation energy), and which states had it isn't recorded. The shift can also miss much of a degenerate level's lowering, which matters most in small radicals of heavy metals. Adiabatic values and thresholds are for 0 K, with the same unscaled zero-point energies. Vertical ones have none. An affinity is positive where the anion lies below the neutral.", "neutrals_whose_search_was_refined_in_PBE0-D3(BJ)_in_dft": ["HfCl3(NiPr2)", "HfCl3", "NiPr2"]}, "checks_against_measurements": ["On 24 measured vertical ionisation energies of transition metals' compounds (d⁰ and d¹⁰ halides and oxides, metallocenes and two carbonyls), ωB97M-V is off by a mean of 0.22 eV (2.3%), which passes the limit of 5% that was set beforehand, as do its trends. It had no case like this one, so this counts as unchecked.", "On 23 measured adiabatic ionisation energies of transition metals' compounds (small oxides, carbonyls, Cp compounds and three monofluorides), ωB97M-V is off by a mean of 0.22 eV (2.9%), which passes the limit of 5% that was set beforehand, as do its trends. It had no case like this one, so this counts as unchecked.", "On 36 measured adiabatic electron affinities of transition metals' compounds (mostly oxides and carbonyls, with only two halides), ωB97M-V is off by a mean of 0.20 eV (9.8%), which passes the limit of 12% that was set beforehand, as do its trends. It had no case like this one, so this counts as unchecked.", "On 14 measured vertical detachment energies (two thirds of them of metal halides' closed-shell anions), ωB97M-V is off by a mean of 0.13 eV (2.7%), but that is too few to judge. It gave no value for 1 more. Its mean signed error is -2.0%, and its largest is 0.22 eV. Its differences between related molecules are 17% off, and 5 of the 5 that are clearly not zero have the right sign. The other methods' mean errors are PBE0-D3(BJ) 11.1% on 14, r²SCAN-D4 15.0% on 14, B2GP-PLYP-D3(BJ) 5.4% on 14, CCSD(T) 1.2% on 14.", "On 16 measured thresholds of dissociative ionisation (of halomethanes, three hydrides and three carbonyls), ωB97M-V is off by a mean of 0.25 eV (2.1%), which passes the limit of 3% that was set beforehand, as do its trends. It had no case like this one, so this counts as unchecked.", "Vertical affinities and the other thresholds have no check of their own."], "check_of_the_search": "120 of these molecules, of up to 25 atoms, were drawn at random and calculated again from other starts, with twice the search. Of 63 main-group ones, 59 kept their ionisation energies and adiabatic affinity within 0.05 eV (about 0.5% of an ionisation energy), and in 1 a value changed by over 0.2 eV or only one search found the ion. Of 57 with a transition metal, 54 kept their ionisation energies and adiabatic affinity within 0.05 eV (about 0.5% of an ionisation energy), and in none a value changed by over 0.2 eV or only one search found the ion.", "check_in_a_second_code": "Psi4 1.11 repeated ωB97M-V's single points for 56 small molecules drawn at random, from its own first guess and with no search for the electronic state. Of 99 adiabatic ionisation energies and affinities, 88 agree within 0.02 eV (about 0.2% of an ionisation energy, or 1% of an affinity), and 9 differ by over 0.1 eV. In 8 of those Psi4's total energies are the higher, as they would be if it stopped in a higher state. The median difference is 0.3 meV. ", "ionisation": {"vertical_ionisation_energy": {"eV": {"ωB97M-V": 8.74, "PBE0-D3(BJ)": 8.54, "r²SCAN-D4": 8.41, "B2GP-PLYP-D3(BJ)": 8.76}, "agreement": "They agree on its sign, and span 0.35 eV (4% of ωB97M-V's).", "of_which_eV": {"spin–orbit": 0.0}}, "adiabatic_ionisation_energy": {"eV": {"ωB97M-V": 8.23, "PBE0-D3(BJ)": 8.07, "r²SCAN-D4": 8.01, "B2GP-PLYP-D3(BJ)": 8.27}, "agreement": "They agree on its sign, and span 0.26 eV (3% of ωB97M-V's).", "of_which_eV": {"zero-point": -0.02, "spin–orbit": 0.01}}, "the_ion's_relaxation_from_the_neutral's_structure_in_ωB97M-V_eV": -0.5, "the_orbital_that_is_emptied_in_ωB97M-V": {"percent_on": {"N 2p": 63, "C 2p": 15, "Hf 5d": 9, "Cl 3p": 6}, "rms_radius_Å": 1.8, "without_that_electron_it_is_a": "doublet"}}, "attachment": {"adiabatic_electron_affinity": {"eV": {"ωB97M-V": 0.61, "PBE0-D3(BJ)": 0.6, "r²SCAN-D4": 0.63, "B2GP-PLYP-D3(BJ)": 0.49}, "agreement": "They agree on its sign, and span 0.14 eV (23% of ωB97M-V's).", "of_which_eV": {"zero-point": 0.06, "spin–orbit": -0.01}}, "anion's_vertical_detachment_energy": {"eV": {"ωB97M-V": 1.58, "PBE0-D3(BJ)": 1.57, "r²SCAN-D4": 1.61, "B2GP-PLYP-D3(BJ)": 1.45}, "agreement": "They agree on its sign, and span 0.16 eV (10% of ωB97M-V's).", "of_which_eV": {"spin–orbit": 0.01}}, "the_extra_electron's_orbital_in_the_relaxed_anion_in_ωB97M-V": {"percent_on": {"Hf 5d": 64, "Hf 6s": 18, "Cl 3p": 8, "beyond the free atoms' filled and partly filled shells": 8}, "rms_radius_Å": 1.8, "without_that_electron_it_is_a": "singlet"}, "notes": ["At the neutral's structure, HfCl3(NiPr2)⁻ isn't bound in these calculations, so no vertical affinity is given.", "With its dipole of 4.0 D in ωB97M-V, the neutral may hold an electron very weakly at its own structure, farther out than these bases reach."]}, "breaking": {"a_threshold_is": "The least energy that an electron has to bring, for two parts at rest in their lowest forms. An ion can appear later than that, since no barrier or rate of breaking is calculated, and attachment happens only at the molecule's resonances, which aren't calculated either. A negative threshold means that the step gives out energy. To break a bond into neutrals or an ion pair, an electron usually has to excite the molecule first, which can take several eV more than the energy given. Only the breaks that are listed were calculated, and another, such as one within a ligand or the loss of H2 or HX, may need less.", "breaks": [{"parts": [{"species": "HfCl2(NiPr2)", "name": "dichloro(diisopropylamido)hafnium", "spins": {"HfCl2(NiPr2)": "doublet", "HfCl2(NiPr2)⁺": "singlet", "HfCl2(NiPr2)⁻": "singlet"}, "in_ωB97M-V_eV": {"adiabatic ionisation energy, to HfCl2(NiPr2)⁺ (rearranged)": 6.08, "adiabatic electron affinity": 0.82}, "notes": ["HfCl2(NiPr2)⁺ has 1 new Hf–C contact at a bonding distance (2.42 Å) and 2 new Hf–H contacts at a bonding distance (2.34, 2.35 Å).", "In the search's def2-SVP, the lowest form with the neutral's bonds is a singlet 0.4 eV higher, which may not be a minimum."]}, {"species": "Cl", "name": "chlorine atom", "spins": {"Cl": "doublet", "Cl⁺": "triplet", "Cl⁻": "singlet"}, "in_ωB97M-V_eV": {"adiabatic ionisation energy": 12.99, "adiabatic electron affinity": 3.59}}], "thresholds": [{"bond dissociation energy at 0 K": "HfCl3(NiPr2) → HfCl2(NiPr2) + Cl", "eV": {"ωB97M-V": 5.42, "PBE0-D3(BJ)": 5.33, "r²SCAN-D4": 5.38, "B2GP-PLYP-D3(BJ)": 5.45}, "agreement": "They agree on its sign, and span 0.12 eV (2% of ωB97M-V's).", "of_which_eV": {"zero-point": -0.05, "spin–orbit": -0.03}}, {"dissociative ionisation": "e⁻ + HfCl3(NiPr2) → HfCl2(NiPr2)⁺ (rearranged) + Cl + 2 e⁻", "eV": {"ωB97M-V": 11.5, "PBE0-D3(BJ)": 11.39, "r²SCAN-D4": 11.48, "B2GP-PLYP-D3(BJ)": 11.49}, "agreement": "They agree on its sign, and span 0.11 eV (1% of ωB97M-V's).", "of_which_eV": {"zero-point": -0.05, "spin–orbit": -0.07}, "dissociation_energy_of_HfCl3(NiPr2)⁺_into_these_in_ωB97M-V_eV": 3.27}, {"dissociative ionisation": "e⁻ + HfCl3(NiPr2) → HfCl2(NiPr2) + Cl⁺ + 2 e⁻", "eV": {"ωB97M-V": 18.4, "PBE0-D3(BJ)": 18.31, "r²SCAN-D4": 18.41, "B2GP-PLYP-D3(BJ)": 18.33}, "agreement": "They agree on its sign, and span 0.10 eV (1% of ωB97M-V's).", "of_which_eV": {"zero-point": -0.05, "spin–orbit": 0.0}, "dissociation_energy_of_HfCl3(NiPr2)⁺_into_these_in_ωB97M-V_eV": 10.17}, {"dissociative attachment": "e⁻ + HfCl3(NiPr2) → HfCl2(NiPr2)⁻ + Cl", "eV": {"ωB97M-V": 4.6, "PBE0-D3(BJ)": 4.65, "r²SCAN-D4": 4.76, "B2GP-PLYP-D3(BJ)": 4.64}, "agreement": "They agree on its sign, and span 0.16 eV (3% of ωB97M-V's).", "of_which_eV": {"zero-point": -0.09, "spin–orbit": -0.03}, "dissociation_energy_of_HfCl3(NiPr2)⁻_into_these_in_ωB97M-V_eV": 5.21}, {"dissociative attachment": "e⁻ + HfCl3(NiPr2) → HfCl2(NiPr2) + Cl⁻", "eV": {"ωB97M-V": 1.83, "PBE0-D3(BJ)": 1.81, "r²SCAN-D4": 1.81, "B2GP-PLYP-D3(BJ)": 1.94}, "agreement": "They agree on its sign, and span 0.13 eV (7% of ωB97M-V's).", "of_which_eV": {"zero-point": -0.05, "spin–orbit": 0.01}, "dissociation_energy_of_HfCl3(NiPr2)⁻_into_these_in_ωB97M-V_eV": 2.44}, {"ion pair": "e⁻ + HfCl3(NiPr2) → HfCl2(NiPr2)⁺ (rearranged) + Cl⁻ + e⁻", "eV": {"ωB97M-V": 7.91, "PBE0-D3(BJ)": 7.87, "r²SCAN-D4": 7.9, "B2GP-PLYP-D3(BJ)": 7.98}, "agreement": "They agree on its sign, and span 0.11 eV (1% of ωB97M-V's).", "of_which_eV": {"zero-point": -0.05, "spin–orbit": -0.03}}]}, {"parts": [{"species": "HfCl3", "name": "hafnium trichloride", "spins": {"HfCl3": "doublet", "HfCl3⁺": "singlet", "HfCl3⁻": "singlet"}, "in_ωB97M-V_eV": {"adiabatic ionisation energy": 7.78, "adiabatic electron affinity": 1.34}}, {"species": "NiPr2", "name": "diisopropylaminyl radical", "spins": {"NiPr2": "doublet", "NiPr2⁺": "singlet", "NiPr2⁻": "singlet"}, "in_ωB97M-V_eV": {"adiabatic ionisation energy, to NiPr2⁺ (rearranged)": 4.59, "adiabatic electron affinity": 0.74}, "notes": ["NiPr2⁺ has 1 stretched or broken C–H bond (1.97 Å) and 1 new N–H contact at a bonding distance (1.02 Å).", "In the search's def2-SVP, the lowest form with the neutral's bonds is a triplet 3.8 eV higher, which may not be a minimum."]}], "thresholds": [{"bond dissociation energy at 0 K": "HfCl3(NiPr2) → HfCl3 + NiPr2", "eV": {"ωB97M-V": 4.33, "PBE0-D3(BJ)": 4.21, "r²SCAN-D4": 4.1, "B2GP-PLYP-D3(BJ)": 4.49}, "agreement": "They agree on its sign, and span 0.39 eV (9% of ωB97M-V's).", "of_which_eV": {"zero-point": -0.1, "spin–orbit": 0.06}}, {"dissociative ionisation": "e⁻ + HfCl3(NiPr2) → HfCl3⁺ + NiPr2 + 2 e⁻", "eV": {"ωB97M-V": 12.11, "PBE0-D3(BJ)": 11.96, "r²SCAN-D4": 11.87, "B2GP-PLYP-D3(BJ)": 12.24}, "agreement": "They agree on its sign, and span 0.37 eV (3% of ωB97M-V's).", "of_which_eV": {"zero-point": -0.09, "spin–orbit": 0.04}, "dissociation_energy_of_HfCl3(NiPr2)⁺_into_these_in_ωB97M-V_eV": 3.88}, {"dissociative ionisation": "e⁻ + HfCl3(NiPr2) → HfCl3 + NiPr2⁺ (rearranged) + 2 e⁻", "eV": {"ωB97M-V": 8.93, "PBE0-D3(BJ)": 8.85, "r²SCAN-D4": 8.84, "B2GP-PLYP-D3(BJ)": 9.07}, "agreement": "They agree on its sign, and span 0.23 eV (3% of ωB97M-V's).", "of_which_eV": {"zero-point": -0.02, "spin–orbit": 0.06}, "dissociation_energy_of_HfCl3(NiPr2)⁺_into_these_in_ωB97M-V_eV": 0.69}, {"dissociative attachment": "e⁻ + HfCl3(NiPr2) → HfCl3⁻ + NiPr2", "eV": {"ωB97M-V": 2.99, "PBE0-D3(BJ)": 3.01, "r²SCAN-D4": 2.99, "B2GP-PLYP-D3(BJ)": 3.16}, "agreement": "They agree on its sign, and span 0.17 eV (6% of ωB97M-V's).", "of_which_eV": {"zero-point": -0.12, "spin–orbit": 0.05}, "dissociation_energy_of_HfCl3(NiPr2)⁻_into_these_in_ωB97M-V_eV": 3.6}, {"dissociative attachment": "e⁻ + HfCl3(NiPr2) → HfCl3 + NiPr2⁻", "eV": {"ωB97M-V": 3.6, "PBE0-D3(BJ)": 3.57, "r²SCAN-D4": 3.44, "B2GP-PLYP-D3(BJ)": 3.75}, "agreement": "They agree on its sign, and span 0.31 eV (9% of ωB97M-V's).", "of_which_eV": {"zero-point": -0.2, "spin–orbit": 0.06}, "dissociation_energy_of_HfCl3(NiPr2)⁻_into_these_in_ωB97M-V_eV": 4.21}, {"ion pair": "e⁻ + HfCl3(NiPr2) → HfCl3⁻ + NiPr2⁺ (rearranged) + e⁻", "eV": {"ωB97M-V": 7.59, "PBE0-D3(BJ)": 7.65, "r²SCAN-D4": 7.74, "B2GP-PLYP-D3(BJ)": 7.74}, "agreement": "They agree on its sign, and span 0.15 eV (2% of ωB97M-V's).", "of_which_eV": {"zero-point": -0.03, "spin–orbit": 0.05}}]}], "notes": ["In ωB97M-V the lowest dissociative ionisation here is e⁻ + HfCl3(NiPr2) → HfCl3 + NiPr2⁺ (rearranged) + 2 e⁻, at 8.93 eV. It's the lowest in the other methods too.", "Of the thresholds given, the lowest whose ion keeps its own bonds is e⁻ + HfCl3(NiPr2) → HfCl3⁺ + NiPr2 + 2 e⁻, at 12.11 eV.", "In ωB97M-V the lowest dissociative attachment here is e⁻ + HfCl3(NiPr2) → HfCl2(NiPr2) + Cl⁻, at 1.83 eV. It's the lowest in the other methods too."]}, "structures": [{"species": "HfCl3(NiPr2)", "spin": "singlet", "in_ωB97X-D3(BJ)": {"parts": [{"part": "Hf", "count": 1, "Hirshfeld_charge_e": 0.63}, {"part": "Cl", "count": 1, "distances_Å": {"Hf–Cl": 2.34}, "Hirshfeld_charge_e": -0.19}, {"part": "Cl", "count": 2, "distances_Å": {"Hf–Cl": 2.355}, "Hirshfeld_charge_e": -0.22}, {"part": "NiPr2", "count": 1, "distances_Å": {"Hf–N": 1.97}, "Hirshfeld_charge_e": -0.01}], "angles_degrees": {"Cl–Hf–Cl": [111], "Cl–Hf–N": [108]}, "zero_point_energy_eV": 5.436, "atoms_Å": "Hf 0.000 0.000 0.000; Cl -1.396 -1.831 0.418; Cl 2.138 -0.719 -0.678; Cl -0.961 1.434 -1.602; C -1.809 1.042 3.099; C -0.284 0.931 3.059; C 0.214 -0.353 3.723; N 0.200 1.015 1.677; C 1.090 2.131 1.313; C 2.427 2.071 2.053; C 0.396 3.488 1.426; H -2.179 1.019 4.136; H -2.144 1.979 2.628; H -2.270 0.200 2.556; H 0.134 1.787 3.616; H -0.185 -1.237 3.199; H 1.313 -0.405 3.696; H -0.112 -0.406 4.774; H 1.336 2.003 0.229; H 2.917 1.101 1.884; H 3.101 2.870 1.705; H 2.280 2.205 3.136; H 0.129 3.704 2.473; H 1.057 4.295 1.075; H -0.523 3.501 0.822"}}, {"species": "HfCl3(NiPr2)⁺", "spin": "doublet", "⟨S²⟩_in_ωB97M-V": 0.75, "starts_relaxed": {"by the learned potential": 28, "by DFT": 3}, "in_ωB97X-D3(BJ)": {"parts": [{"part": "Hf", "count": 1, "Hirshfeld_charge_e": 0.72, "Hirshfeld_spin": 0.04}, {"part": "Cl", "count": 3, "distances_Å": {"Hf–Cl": 2.291}, "Hirshfeld_charge_e": -0.1, "Hirshfeld_spin": 0.0}, {"part": "NiPr2", "count": 1, "distances_Å": {"Hf–N": 2.213}, "Hirshfeld_charge_e": 0.58, "Hirshfeld_spin": 0.94}], "angles_degrees": {"Cl–Hf–Cl": [108, 114], "Cl–Hf–N": [106, 109, 111]}, "zero_point_energy_eV": 5.415, "atoms_Å": "Hf 0.000 0.000 0.000; Cl -1.102 -1.835 0.817; Cl 1.906 -0.714 -1.059; Cl -1.459 1.149 -1.343; C -1.232 1.233 3.136; C 0.298 1.126 3.043; C 0.831 -0.221 3.549; N 0.670 1.319 1.645; C 1.533 2.450 1.339; C 1.386 2.882 -0.116; C 2.982 2.047 1.693; H -1.532 1.140 4.191; H -1.591 2.203 2.762; H -1.732 0.423 2.581; H 0.753 1.940 3.628; H 0.368 -1.071 3.027; H 1.923 -0.286 3.443; H 0.585 -0.315 4.617; H 1.232 3.275 2.009; H 0.365 3.219 -0.343; H 2.066 3.721 -0.321; H 1.681 2.082 -0.820; H 3.316 1.199 1.077; H 3.636 2.907 1.487; H 3.083 1.785 2.756"}}, {"species": "HfCl3(NiPr2)⁻", "spin": "doublet", "⟨S²⟩_in_ωB97M-V": 0.75, "starts_relaxed": {"by the learned potential": 28, "by DFT": 2}, "in_ωB97X-D3(BJ)": {"parts": [{"part": "Hf", "count": 1, "Hirshfeld_charge_e": 0.38, "Hirshfeld_spin": 0.78}, {"part": "Cl", "count": 1, "distances_Å": {"Hf–Cl": 2.438}, "Hirshfeld_charge_e": -0.36, "Hirshfeld_spin": 0.04}, {"part": "Cl", "count": 2, "distances_Å": {"Hf–Cl": 2.454}, "Hirshfeld_charge_e": -0.34, "Hirshfeld_spin": 0.04}, {"part": "NiPr2", "count": 1, "distances_Å": {"Hf–N": 2.034}, "Hirshfeld_charge_e": -0.33, "Hirshfeld_spin": 0.1}], "angles_degrees": {"Cl–Hf–Cl": [96, 97, 143], "Cl–Hf–N": [98, 133]}, "zero_point_energy_eV": 5.376, "atoms_Å": "Hf 0.000 0.000 0.000; Cl -1.236 -2.035 -0.525; Cl 2.234 -1.016 -0.036; Cl -1.456 1.574 -1.196; C -1.779 1.128 3.133; C -0.250 1.026 3.083; C 0.239 -0.256 3.769; N 0.217 1.079 1.711; C 1.100 2.168 1.316; C 2.455 2.136 2.033; C 0.428 3.545 1.394; H -2.159 1.091 4.170; H -2.119 2.063 2.661; H -2.226 0.292 2.569; H 0.161 1.885 3.647; H -0.142 -1.136 3.224; H 1.339 -0.307 3.750; H -0.105 -0.318 4.816; H 1.329 2.006 0.229; H 2.931 1.156 1.885; H 3.130 2.921 1.651; H 2.325 2.305 3.116; H 0.182 3.798 2.439; H 1.091 4.337 1.004; H -0.501 3.540 0.805"}}], "run_times": ["ωB97X-D3(BJ) relaxations of a neutral species, with its vibrations, and its single points in four functionals and with spin–orbit coupling, and its ions at that structure, its Hartree–Fock orbitals and its dipole in small fields, in PySCF, 2 runs (24 to 25 atoms): 2,273 to 3,231 s each on 16 vCPUs (AMD EPYC, Intel Xeon).", "search over the ions' shapes, conformers and spins, with the learned potential OrbMol-v2, 4 runs (4 to 25 atoms): 16 to 314 s each on 4 vCPUs (AMD EPYC).", "ωB97X-D3(BJ) relaxations of a cation, with its vibrations, and its single points in four functionals and with spin–orbit coupling, in PySCF, 2 runs (24 to 25 atoms): 1,999 to 2,234 s each on 16 vCPUs (AMD EPYC, Intel Xeon).", "ωB97X-D3(BJ) relaxations of an anion, with its vibrations, and its single points in four functionals and with spin–orbit coupling, in PySCF, 2 runs (24 to 25 atoms): 2,381 to 3,566 s each on 16 vCPUs (AMD EPYC).", "search over shapes, conformers and spins, with the learned potential OrbMol-v2 (24 atoms): 91 s on 4 vCPUs (AMD EPYC).", "ωB97X-D3(BJ) relaxations of a neutral species, with its vibrations, and its single points in four functionals and with spin–orbit coupling, and its ions at that structure, its Hartree–Fock orbitals and its dipole in small fields, in PySCF, 2 runs (1 to 4 atoms): 20 to 545 s each on 4 vCPUs (AMD EPYC).", "ωB97X-D3(BJ) relaxations of a cation, with its vibrations, and its single points in four functionals and with spin–orbit coupling, in PySCF, 2 runs (1 to 4 atoms): 14 to 374 s each on 4 vCPUs (AMD EPYC).", "ωB97X-D3(BJ) relaxations of an anion, with its vibrations, and its single points in four functionals and with spin–orbit coupling, in PySCF, 2 runs (1 to 4 atoms): 13 to 726 s each on 4 vCPUs (AMD EPYC).", "ωB97X-D3(BJ) relaxations of a neutral species, with its vibrations, and its single points in four functionals and with spin–orbit coupling, and its ions at that structure, its Hartree–Fock orbitals and its dipole in small fields, in PySCF (21 atoms): 1,342 s on 8 vCPUs (AMD EPYC).", "ωB97X-D3(BJ) relaxations of a cation, with its vibrations, and its single points in four functionals and with spin–orbit coupling, in PySCF (21 atoms): 975 s on 8 vCPUs (Intel Xeon).", "ωB97X-D3(BJ) relaxations of an anion, with its vibrations, and its single points in four functionals and with spin–orbit coupling, in PySCF (21 atoms): 511 s on 8 vCPUs (AMD EPYC)."]}